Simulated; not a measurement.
{"formula": "Cu3Sb", "space_group": "P6_3/mmc", "property": "orbital make-up of the electronic states", "method": {"name": "r²SCAN, with Löwdin's projections of the states", "program": "our DFT code", "known_error": "In our tests on 61 crystals, our DFT code and VASP agreed within 0.05 eV on a centre and 1 point on a share nine times in ten, but another choice of orbitals often changes a share by 10 to 60% of itself, and typically moves a centre by 0.1 eV, or by 0.3 for an early metal's d and 0.7 for a metal's p."}, "notes": ["Our DFT code projects the states on free atoms' orbitals, made orthogonal by Löwdin's method, and our own script averages over energy, so counts and shares are approximate.", "A shell's centre is the mean energy of the middle 80% of its filled states, over all its element's atoms, and its marks are the means around their 10% and 90% points. Its count includes its share of the bonds, so a formally empty shell has one too.", "Energies are from the Fermi level, and states are counted down to −12 eV, or −17 for Sb 5s and Sb 5p. A shell may have gaps between its marks, so its centre is a mean and needn't be a level. Weight in a distant band can pull a mark far out, and the centre too.", "Densities of states are of both spins, and are converged to about 5%, except beside narrow peaks and in dips. Those at the Fermi level are averaged over about 0.1 eV, so beside a steep edge they take in its tail.", "The rest of the states lies in shells that aren't named, such as most elements' outer s, or in no orbital, as between the atoms. Most metals' empty p shells aren't projected on, so their neighbours' counts and shares take in part of that weight.", "These states are calculated without spin–orbit coupling, which would split Sb 5p."], "values": {"filled_shells": {"Cu 3d": {"electrons_per_atom": 9.8, "centre_eV": -3.41, "lower_mark_eV": -4.8, "upper_mark_eV": -2.3}, "Sb 5s": {"electrons_per_atom": 1.8, "centre_eV": -10.05, "lower_mark_eV": -12.2, "upper_mark_eV": -2.9}, "Sb 5p": {"electrons_per_atom": 4.0, "centre_eV": -4.32, "lower_mark_eV": -7.2, "upper_mark_eV": -0.9}}, "states_at_the_fermi_level_per_eV_per_atom": 0.24, "mean_states_per_eV_per_atom_in_ranges_from_the_fermi_level": {"−1.5 to 0 eV": 0.32, "−0.3 to 0 eV": 0.22, "0 to 0.3 eV": 0.24, "0 to 1.5 eV": 0.27}, "shares_at_the_fermi_level_percent": {"Sb 5p": 39, "Cu 3d": 24, "Sb 5s": 7, "the rest": 30}, "states_at_the_fermi_level_per_eV_per_atom_of_its_element": {"Cu 3d": 0.075, "Sb 5s": 0.069, "Sb 5p": 0.37}}, "structure": {"cell": {"a": 5.638, "c": 4.233}, "sites": [["Cu", "6h", 0.8487, 0.6974, 0.25], ["Sb", "2c", "1/3", "2/3", 0.25]], "relaxed_in": "r²SCAN", "starting_structure": "a calculated one from the Alexandria database"}, "ground_state": {"method": "r²SCAN", "program": "our DFT code", "energy_above_hull_meV_per_atom": 89, "magnetic_order": "none"}, "notes_on_the_results": {"notes": ["Within 1.5 eV of the Fermi level the density of states, per eV and atom and averaged over about 0.1 eV, is highest (0.50) at the lower end of that range. Within 1.5 eV of the Fermi level it is lowest (0.20) at +0.45 eV."]}, "run_times": {"this_property": ["Our DFT code, r²SCAN single point with density of states (8 atoms, 441 k-points, 3,136-point k-mesh for the density of states): 39 s on 4 vCPUs (Intel Xeon)."]}}